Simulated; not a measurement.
{"film": "amorphous In–Hf oxide (In:Hf = 5:1)", "defect": "a proton", "series": "Protons in whole cells of amorphous oxides, from film to film", "method": "Plane-wave PAW DFT in our DFT code, at the one k-point (¼, ¼, ¼) and at the film's own fixed lattice. r²SCAN found the structures, with the middle of a smooth cutoff at 330 eV in the searches and then at 540 eV. HSE06, DD-PBE0 and HISS are single points at those structures, at 510 eV. DD-PBE0 has 1/ε∞ = 0.243 of exact exchange, by the film's calculated ε∞, and HISS is a double range-separated hybrid. An even number of electrons was relaxed without spin, and then tested for a lower magnetic state in r²SCAN, but not in the hybrids. \"HSE06, relaxed\" has each structure converged again in HSE06. The search alone was at the k-point (½, ½, ½). A site is named by the metals about its O in the perfect film. The proton was relaxed from three starts on every O, and from more on the lower ones, with no anneal of the film. The hydride was relaxed in holes throughout the cell, and again about the lowest. A minimum or a hop wasn't kept if its atoms that move over 0.5 Å are 20 or more, and form a chain across the cell, and so join their own images. A glass can relax for good when it's disturbed. So at low or limiting minima the defect was undone and the film relaxed, and any gain of over 0.05 eV was added back there, and at each minimum that is nearer to that film than to the first. That test can miss a gain, so a low site may still owe some of its depth to one. It can also find a gain that a form hadn't taken, which puts that form too high. At −1, H was also searched throughout the cell as a hydroxyl beside two electrons that metals trap, mostly by drawing two metals together as the O between them made way, or by making room for a lone pair on any Sn, Sb or Ge. That search was at (¼, ¼, ¼), and passed over any form whose undoing left the glass itself lower. Each such form has its own correction for images. It had no hops, so how fast it arises is unknown. The table's energies are r²SCAN single points at 540 eV on the search's structures. An O's lowest minimum may also be one that the search for hops came upon, and the low sites were searched hardest. The cell's lowest were relaxed again at 540 eV. A formation energy has the Fermi level at the same method's conduction edge, with the atoms at rest, counts O from ½O₂ and H from ½H₂, and has Kumagai and Oba's correction for a charge's images, as the mean over the cell's converged structures at that charge. The level is the Fermi level at which the lowest forms that were found at the two charges tie, wherever they lie in the cell. It's counted from that edge, so one in the gap is negative. Lengths, charges and harmonic wavenumbers are r²SCAN's. A metal counts as bonded to O and to H within 2.65 and 2.45 Å for In and 2.75 and 2.45 Å for Hf. A bond to O is broken or made if it passes that by 0.15 Å on both sides.", "film's_making": "The film is modelled by 6 cubic and periodic cells of 155 atoms, with no surface and no hydrogen of their own. They're fully oxidised (In at +3, Hf at +4), so no cation dopes them, and they have no carriers. A learned potential cooled each from a melt, at 30 K/ps from 1,900 to 700 K, at no pressure. Its cations began mixed at random, and cells so small can't show whether they would separate. 5 more of this film's cells were dropped for beginning to crystallise. r²SCAN relaxed the cells to zero pressure, though a cube keeps a shear stress, mostly of 1 to 2 GPa, and aged them: it put a vacancy (neutral, and +2) or a proton at each O, or a hydride beside each metal atom, relaxed, undid that and relaxed again, and kept forms that were over 0.04 eV lower with no O–O or metal–metal bond. A wider search can still find lower ones. A sputtered or ALD film isn't made so, and its structure may differ.", "known_errors": "The following tests are of the same methods in amorphous In–Ga–Zn oxides, and not in this film. In six cells of different compositions, r²SCAN's search for the proton went on with more starts at every O and about 70% more hops, which lowered the lowest site in one, by 0.06 eV. An anneal by a learned potential, of 32 ps at up to 900 K, then led to a deeper site in two, by 0.12 and 0.18 eV (9 and 15% of the long-range barrier), or in all six, by up to 0.5, if changes that span the cell count. None of those cells was of lowered density. Some of a site's depth in a hybrid may be a gain of the film's that r²SCAN lacks. The remaining tests were of defects at single sites in such films. Forms in five compositions were relaxed again in cells eight times as large, in r²SCAN at the lower cutoff and with no new search. Some bare vacancies then gave their electrons to the band, and fell by 0.4 to 1.5 eV (30% of r²SCAN's gap or more), so the small cell can hold forms that a film wouldn't. They were all three neutral ones whose filled level lay within 0.3 eV of the conduction edge, three of 13 from there to 0.7, and seven of nine at +1 within 0.6, but none of 13 deeper forms. With electrons kept at the defect, 39 levels moved by 0.05 eV (root mean square; 4% of that gap), and 81 formation energies by 0.06, but 20 others, in which more than five atoms move over 0.5 Å, by 0.18 (15%). At the same structures, 16 r²SCAN levels differed in VASP by 0.04 eV, and 40 formation energies by 0.07 (root mean squares; 3 and 5% of the gap). From each method's conduction edge, 29 levels lay on average 0.57 eV higher in r²SCAN than in the RPA with G₀W₀'s edge, and 0.40 higher in HSE06 (19 and 14% of G₀W₀'s gap). DD-PBE0's and HISS's differed from the RPA's by 2 and 5% of it (root mean squares), though their gaps are 17% wider. Those tests were made before the hydroxyl was searched at −1. With about twice the starts its energy stayed within 0.05 eV at 17 of 24 sites, fell at six, by up to 0.3 eV (about 25% of r²SCAN's gap), and rose at one, by 0.4. A site then also starts from the whole cell's other minima, which lowered about one in eight, by a median of 0.3 eV and up to 1.2. Others may be missed by as much. In cells eight times as large, 20 forms with two electrons trapped beside one H were relaxed again too. Five of the nine whose filled level lay over r²SCAN's conduction edge or within 0.3 eV of it gave them to the band, but none of 11 deeper ones. With their electrons kept, their levels moved by 0.05 eV (root mean square; 3% of r²SCAN's gap). With the hydroxyl, 13 r²SCAN levels differed in VASP by 0.02 eV (2% of the gap), and 11 lay on average 0.57 eV over the RPA's, HSE06's 0.36 over, DD-PBE0's 0.04 under and HISS's 0.06 over (19, 12, 1 and 2% of G₀W₀'s gap). The correction for images puts its whole charge at the H, which by a model of two point charges lowers its level by about 0.02 eV. ", "lab_check": "Nothing that this method gives for defects in this film has been checked against measurements. Against six measured amorphous oxides with Sn or Mg, HSE06's gaps were on average 31% too narrow, and HISS's and DD-PBE0's 12 and 15% off (root mean squares). What follows is of the same method in oxides of In, Ga and Zn alone. We found no measured thermodynamic level or formation energy of this defect in an amorphous film, so those and their trends with composition are unchecked. r²SCAN and HSE06 make H a shallow donor in crystalline ZnO, In₂O₃ and β-Ga₂O₃, as H or muonium is observed to be, while DD-PBE0 and HISS put its (+1/−1) level 0.3 eV under β-Ga₂O₃'s conduction edge. In dense amorphous InGaZnO₄ each method makes the lowest H⁺ stabler than the lowest H⁻ up to the conduction edge, in all eight cells, and in HSE06 no neutral atom was stable at any of 58 sites, as measured carriers and muons imply. A hydroxyl beside two trapped electrons, which was searched after that check, is stabler than the cell's lowest H⁺ at the edge in one of them in DD-PBE0 and HISS, and in none in r²SCAN or HSE06. With no bar set, H⁻'s filled level there (at the 50 or so sites where it stood out from the valence band) was on average 27% shallower in HSE06 than a measured state that grows with H but may be OH's, and 3 to 6% deeper in HISS and DD-PBE0. Five of hydrogen's harmonic wavenumbers in crystalline ZnO and In₂O₃ were 5.3% from measured ones in r²SCAN (root mean square, with the stretches' anharmonicity taken out), which just misses our bar of 5%. HSE06's gap of amorphous InGaZnO₄ is 21% under measured ones, and DD-PBE0's and HISS's are 8 to 9% over.", "cell": {"name": "cell 3", "atoms": "In50 Hf10 O95", "side_Å": 12.62, "film's_density_g/cm³": 7.47, "defects_per_cm³": "5e+20"}, "table_in_r²SCAN": {"columns": "the O and its metals; and at its lowest minimum, H's distances to that O and to the next in Å, the furthest move of an atom of the film in Å, and the energy. Energies are in eV, over the table's lowest.", "rows": ["60 In3Hf 1.026 1.51 0.9 0.75", "61 In2Hf 0.991 1.70 0.3 0.43", "62 In3Hf 0.993 1.64 0.5 0.74", "63 In4Hf 0.982 1.76 0.4 1.33", "64 In4 1.018 1.60 0.8 1.24", "65 In4 0.994 1.81 0.4 1.14", "66 In4 1.033 1.44 0.6 0.33", "67 In2Hf 0.979 2.25 0.4 0.83", "68 InHf2 1.028 1.52 0.6 0.63", "69 Hf3 0.991 1.70 0.6 0.86", "70 In3Hf 1.045 1.47 0.5 0.95", "71 In3Hf 1.005 1.58 1.2 1.14", "72 In4 0.992 1.72 0.8 0.28", "73 In3Hf 0.995 1.71 0.6 0.82", "74 InHf2 0.970 2.33 0.3 1.02", "75 In4 1.003 1.69 0.8 1.07", "76 In3Hf 1.004 1.68 0.6 0.14", "77 In4 0.995 1.80 0.6 0.79", "78 In3Hf 0.998 1.67 0.4 0.47", "79 In3Hf 1.003 1.63 0.5 0.91", "80 In3 0.970 2.29 0.2 0.59", "81 In3Hf 0.979 1.85 0.3 0.93", "82 InHf2 0.982 1.83 0.2 0.67", "83 In4 0.992 1.75 0.6 0.72", "84 In4 0.984 1.95 0.4 1.25", "85 InHf2 0.973 2.48 0.3 1.08", "86 In2Hf 0.985 1.82 0.6 0.00", "87 In3 1.022 1.55 0.4 0.26", "88 In3Hf 1.057 1.44 1.0 1.36", "89 In3Hf 0.974 1.88 0.2 0.87", "90 In2Hf2 0.977 2.04 0.5 0.68", "91 In2Hf 0.977 1.88 1.2 0.51", "92 In3 0.990 1.75 0.3 0.09", "93 In2Hf 1.025 1.63 0.4 0.57", "94 In4 1.005 1.63 0.5 0.72", "95 In4 0.980 2.29 0.6 0.87", "96 In3 1.000 1.63 0.3 0.08", "97 In4 0.977 1.86 0.4 0.62", "98 In3Hf 1.009 1.65 0.7 0.44", "99 In3Hf 0.988 1.73 0.8 0.64", "100 In2Hf2 0.973 2.32 0.7 1.00", "101 InHf2 0.988 1.75 0.4 0.99", "102 In3Hf 0.968 2.49 0.8 1.07", "103 In4 0.996 1.67 0.5 0.75", "104 In4 0.994 1.60 1.2 0.47", "105 In3Hf 0.988 1.76 0.4 0.97", "106 In3 1.000 1.62 0.3 0.16", "107 In2Hf 1.001 1.71 0.3 0.26", "108 In4 1.050 1.47 0.8 1.27", "109 In3Hf 0.979 2.01 0.3 1.01", "110 In4 1.003 1.62 0.5 0.71", "111 In4 0.998 1.69 0.4 1.09", "113 In3Hf 1.010 1.60 0.8 0.74", "114 InHf2 0.967 2.10 0.3 0.74", "115 In3Hf 0.988 1.73 0.3 1.09", "116 In4 0.990 1.77 1.3 0.25", "117 In4 1.003 1.62 0.6 0.67", "118 In4 0.972 2.44 0.6 1.15", "119 In3 0.983 1.85 0.4 0.15", "121 In4 1.027 1.46 0.8 0.37", "122 In2Hf 0.996 1.79 0.8 0.59", "123 InHf2 0.983 1.88 0.3 0.89", "124 In3Hf 0.980 2.01 0.7 0.84", "125 In3 0.986 1.83 0.4 0.88", "126 In4 1.041 1.42 0.5 0.37", "127 In3Hf 1.021 1.50 0.8 0.84", "128 In4 0.978 1.93 0.8 0.51", "129 In3 1.035 1.48 0.3 0.47", "130 In4 0.989 1.74 0.8 1.06", "131 In3 1.004 1.60 0.3 0.50", "132 In4 0.999 1.66 0.3 0.83", "133 In3Hf 0.989 1.88 0.5 0.56", "134 In3 0.973 2.23 0.8 0.50", "135 In4 0.979 2.02 0.4 0.83", "136 In3Hf 1.027 1.58 0.5 1.15", "137 In3Hf 1.001 1.56 0.3 0.33", "138 In3Hf 1.014 1.48 0.4 0.38", "139 In3 0.979 1.89 0.2 0.60", "140 In3Hf 1.016 1.55 0.5 0.16", "141 In2Hf 0.988 1.81 0.2 0.51", "142 In4 1.038 1.51 0.8 0.57", "143 In3 0.976 2.03 0.3 0.78", "144 In4 0.998 1.73 0.3 0.92", "145 In3Hf 0.980 2.27 0.5 0.70", "146 In4 1.024 1.53 1.0 0.50", "147 In3 1.016 1.55 0.5 0.32", "148 In3Hf 0.992 1.75 0.7 1.08", "149 In2Hf2 0.987 1.77 0.8 0.27", "150 In3Hf 0.991 1.79 0.3 1.31", "151 In4 1.046 1.43 0.7 0.87", "152 In4 0.975 2.12 0.6 0.88", "153 In4 0.975 2.06 0.3 1.01", "154 In4 0.982 1.83 0.3 1.21"], "mean_eV": 0.72, "standard_deviation_eV": 0.33, "mean_by_metals_eV": {"In3": "0.41 at 13 sites", "In2Hf": "0.46 at 8 sites", "In2Hf2": "0.65 at 3 sites", "In4": "0.79 at 32 sites", "In3Hf": "0.80 at 28 sites", "InHf2": "0.86 at 7 sites"}}, "O_on_which_no_minimum_was_kept": {"In2Hf": 1, "Hf2": 1}, "cell's_gap_eV": {"r²SCAN": 1.57, "HSE06": 2.5, "DD-PBE0": 3.13, "HISS": 3.4, "HSE06, relaxed": 2.55}, "lowest_at_charge_+1": [{"site": "O 86 (In2Hf)", "its_metals_in_the_perfect_film_(and_how_many_O_each_has)": "In at 2.10 Å (5 O), In at 2.10 Å (6 O), Hf at 2.14 Å (7 O)", "hydrogen_is": "a hydroxyl", "hydrogen": [{"nearest_O_Å": 0.985, "next_O_Å": 1.82, "between_those_O_Å": 2.65, "nearest_O's_metals": "In at 2.22 Å (6 O), In at 2.40 Å (5 O), Hf at 2.43 Å (7 O)", "Bader_charge_e": 0.6}], "H's_wavenumbers_cm⁻¹": [3364, 1112, 767], "film's_change": {"furthest_move": "In by 0.61 Å", "move_over_0.5_Å": "1 In", "bonds_broken": "1 In–O", "bonds_made": "1 In–O"}, "atoms_within_3.5_Å_xyz": "H 0.00 0.00 0.00; O 0.25 -0.43 -0.85; O 0.71 0.35 1.64; In 0.96 -2.30 0.48; In 1.58 1.15 -1.64; O -2.29 -1.72 -0.64; Hf -1.48 -1.13 -2.42; O -1.72 0.87 -2.41; O -0.60 -2.55 1.73; O -1.46 2.67 0.86; O 3.11 0.89 -0.20; In 0.28 2.47 2.10; O -0.06 2.79 -1.69; In -2.43 -1.66 1.48; O -2.08 0.11 2.71; Hf 2.92 0.30 1.77; O 2.65 -1.70 1.43", "formation_energy_eV": {"r²SCAN": -1.02, "HSE06": -0.95, "DD-PBE0": -0.65, "HISS": -0.69, "HSE06, relaxed": -0.91}}, {"site": "O 96 (In3)", "its_metals_in_the_perfect_film_(and_how_many_O_each_has)": "In at 2.08 Å (6 O), In at 2.08 Å (5 O), In at 2.10 Å (5 O)", "hydrogen_is": "a hydroxyl", "hydrogen": [{"nearest_O_Å": 1.0, "next_O_Å": 1.62, "between_those_O_Å": 2.6, "nearest_O's_metals": "In at 2.24 Å (5 O), In at 2.25 Å (6 O), In at 2.26 Å (6 O)", "Bader_charge_e": 0.63}], "H's_wavenumbers_cm⁻¹": [3022, 1129, 995], "film's_change": {"furthest_move": "In by 0.30 Å"}, "atoms_within_3.5_Å_xyz": "H 0.00 0.00 0.00; O 0.45 0.85 0.26; O -0.39 -1.43 -0.65; In 0.95 1.56 -1.81; In -0.73 1.59 2.04; O -2.25 0.28 1.47; O -0.96 0.69 -2.46; Hf 0.91 -2.55 0.43; In 2.43 0.59 1.29; O 1.77 -1.37 1.98; Hf -1.56 -1.45 -2.19; O 2.18 -1.96 -1.06; O -0.76 -2.57 1.77; O 2.78 1.82 -0.63; In -2.64 -1.79 1.25", "formation_energy_eV": {"r²SCAN": -0.94, "HSE06": -0.79, "DD-PBE0": -0.51, "HISS": -0.43, "HSE06, relaxed": -0.76}}], "lowest_H⁻_at_charge_−1,_from_159_starts": [{"hydrogen_is": "H on metal", "hydrogen": [{"nearest_O_Å": 2.46, "its_metals": "In at 1.88 Å (5 O), In at 1.97 Å (5 O), Hf at 2.22 Å (5 O)", "Bader_charge_e": -0.52}], "H's_wavenumbers_cm⁻¹": [1519, 1069, 787], "film's_change": {"furthest_move": "O by 1.84 Å", "move_over_0.5_Å": "6 O and 2 In", "bonds_broken": "5 In–O and 2 Hf–O", "bonds_made": "5 In–O and 1 Hf–O"}, "atoms_within_3.5_Å_xyz": "H 0.00 0.00 0.00; In -1.49 0.45 -1.05; In 1.64 1.09 0.08; Hf -0.52 -0.12 2.16; O -2.25 -0.04 1.00; O 1.46 0.20 2.12; O 2.42 -0.62 -0.77; O -0.16 0.12 -2.66; O 0.26 2.55 0.94; O -0.70 -2.08 1.73; O -2.19 -1.64 -1.33; O 1.57 2.22 -1.73; O -1.34 2.61 -1.59; In 1.76 -0.70 -2.78", "formation_energy_eV": {"r²SCAN": 0.97, "HSE06": 0.76, "DD-PBE0": 0.48, "HISS": 0.24, "HSE06, relaxed": 0.67}}, {"hydrogen_is": "H on metal", "hydrogen": [{"nearest_O_Å": 2.331, "its_metals": "In at 1.78 Å (5 O), Hf at 2.00 Å (5 O)", "Bader_charge_e": -0.51}], "H's_wavenumbers_cm⁻¹": [1888, 775, 663], "film's_change": {"furthest_move": "O by 1.10 Å", "move_over_0.5_Å": "6 O and 1 In", "bonds_broken": "3 In–O and 2 Hf–O", "bonds_made": "2 In–O and 1 Hf–O"}, "atoms_within_3.5_Å_xyz": "H 0.00 0.00 0.00; In 1.05 -1.33 -0.52; Hf -0.20 1.98 0.17; O -0.68 1.07 1.96; O -0.72 -1.60 -1.80; O 0.28 1.84 -1.82; O 1.03 -2.01 1.50; O -2.06 1.73 -0.75; In -0.24 -0.84 2.73; In -2.49 -0.32 -1.39; O 1.81 2.36 0.34; O 3.00 -0.49 0.38", "formation_energy_eV": {"r²SCAN": 1.2, "HSE06": 0.98, "DD-PBE0": 0.7, "HISS": 0.45, "HSE06, relaxed": 0.83}, "notes": ["Converging it again in HSE06 moved an atom by 0.6 Å, to another structure, whose energy is the one given."]}], "level_(+1/−1)_with_H⁻_alone_at_−1,_from_the_conduction_edge_eV": {"r²SCAN": 1.0, "HSE06": 0.85, "DD-PBE0": 0.57, "HISS": 0.46, "HSE06, relaxed": 0.79}, "methods_agree_on_its_sign": true, "lowest_hydroxyls_beside_two_trapped_electrons_at_charge_−1,_from_257_starts": [{"hydrogen_is": "a hydroxyl", "hydrogen": [{"nearest_O_Å": 0.973, "next_O_Å": 2.56, "between_those_O_Å": 3.41, "nearest_O's_metals": "In at 2.15 Å (6 O), In at 2.28 Å (6 O), In at 2.37 Å (6 O)", "Bader_charge_e": 0.55}], "trapped_electrons": {"of_the_highest_filled_level": "In with 4 O has 31% (and gains 0.89 e)"}, "H's_wavenumbers_cm⁻¹": [3589, 911, 678], "film's_change": {"furthest_move": "O by 1.52 Å", "move_over_0.5_Å": "15 O, 3 In and 1 Hf", "bonds_broken": "10 In–O and 4 Hf–O", "bonds_made": "12 In–O and 4 Hf–O"}, "atoms_within_3.5_Å_xyz": "H 0.00 0.00 0.00; O 0.38 -0.80 0.41; In -1.36 -1.88 1.06; O -0.67 1.14 -2.20; O 2.06 1.61 0.33; In 1.93 0.04 1.85; O -1.91 -1.84 -1.06; In 1.41 1.72 -1.79; In 1.96 -1.86 -0.99; In -2.11 1.93 -0.55; O 1.94 -0.19 -2.30; O 0.45 1.08 2.83; In -0.92 -1.02 -2.76; O -2.18 -0.25 2.46; O 0.42 -2.55 -2.18", "formation_energy_eV": {"r²SCAN": 0.39, "HSE06": 0.19, "DD-PBE0": -0.09, "HISS": -0.08, "HSE06, relaxed": 0.14}, "notes": ["Here, in r²SCAN, the highest filled level lies over the conduction edge or within 0.3 eV of it, so in a larger cell the band may take its electrons.", "It was relaxed from a minimum that the search at a single site met, and then tested and converged like the others. Its change nearly spans the cell.", "The film doesn't go back once this form is undone, but in r²SCAN stays 0.25 eV over where it began, which could hide a gain of its own."]}, {"hydrogen_is": "a hydroxyl", "hydrogen": [{"nearest_O_Å": 1.006, "next_O_Å": 1.49, "between_those_O_Å": 2.48, "nearest_O's_metals": "In at 2.19 Å (6 O), In at 2.25 Å (6 O), In at 2.46 Å (4 O)", "Bader_charge_e": 0.61}], "trapped_electrons": {"of_the_highest_filled_level": "In with 4 O has 19% (and gains 0.60 e), In with 4 O has 15% (and gains 0.42 e)", "closest_of_those_metals": "In–In at 2.78 Å, against 3.30 in the perfect film"}, "H's_wavenumbers_cm⁻¹": [2814, 1189, 1003], "film's_change": {"furthest_move": "O by 0.96 Å", "move_over_0.5_Å": "3 O", "bonds_broken": "4 In–O", "bonds_made": "3 In–O and 1 Hf–O"}, "atoms_within_3.5_Å_xyz": "H 0.00 0.00 0.00; O 0.45 0.42 0.80; O -0.61 -0.27 -1.34; In 0.69 1.38 -1.83; In -0.44 -0.74 2.42; O -2.19 -0.62 1.19; In -1.34 2.08 1.05; In 0.72 -2.28 -1.27; In 2.69 0.17 0.85; O 2.54 0.41 -1.22; Hf -2.90 -0.53 -0.84; O 2.35 -2.13 0.12; O -2.81 1.54 -0.31; O 1.85 -0.84 2.59; O 0.07 -2.83 2.00", "formation_energy_eV": {"r²SCAN": 1.13, "HSE06": 0.87, "DD-PBE0": 0.58, "HISS": 0.62, "HSE06, relaxed": 0.8}, "notes": ["Converging it again in HSE06 moved an atom by 0.7 Å, to another structure, whose energy is the one given."]}, {"hydrogen_is": "a hydroxyl", "hydrogen": [{"nearest_O_Å": 0.989, "next_O_Å": 1.51, "between_those_O_Å": 2.48, "nearest_O's_metals": "In at 2.10 Å (5 O), In at 2.11 Å (6 O)", "Bader_charge_e": 0.61}], "trapped_electrons": {"of_the_highest_filled_level": "In with 4 O has 18% (and gains 0.62 e), In with 5 O has 13% (and gains 0.40 e)", "closest_of_those_metals": "In–In at 2.91 Å, against 3.35 in the perfect film"}, "H's_wavenumbers_cm⁻¹": [3119, 1224, 902], "film's_change": {"furthest_move": "O by 2.20 Å", "move_over_0.5_Å": "2 O", "bonds_broken": "4 In–O", "bonds_made": "2 In–O"}, "atoms_within_3.5_Å_xyz": "H 0.00 0.00 0.00; O 0.39 -0.52 -0.74; O -0.92 0.76 0.92; In -0.49 -2.39 -0.33; In 1.06 1.89 1.26; In -2.23 0.73 -0.94; In 1.08 0.88 -2.14; O 2.24 0.16 1.51; In -0.72 -0.64 2.56; O 0.23 -2.19 1.67; O 0.93 2.47 -0.82; O -2.45 -1.49 -0.09; In 2.27 -2.14 1.36; O 3.07 0.39 -1.51; O 1.57 -3.01 -0.63; O 0.63 0.77 3.34", "formation_energy_eV": {"r²SCAN": 1.26, "HSE06": 1.12, "DD-PBE0": 0.83, "HISS": 0.96, "HSE06, relaxed": 1.08}}, {"hydrogen_is": "a hydroxyl", "hydrogen": [{"nearest_O_Å": 0.979, "next_O_Å": 1.69, "between_those_O_Å": 2.51, "nearest_O's_metals": "In at 2.28 Å (6 O), In at 2.28 Å (6 O), In at 2.38 Å (5 O)", "Bader_charge_e": 0.59}], "trapped_electrons": {"of_the_highest_filled_level": "In with 4 O has 23% (and gains 0.70 e), In with 5 O has 12% (and gains 0.32 e)", "closest_of_those_metals": "In–In at 2.80 Å, against 3.27 in the perfect film"}, "H's_wavenumbers_cm⁻¹": [3402, 938, 856], "film's_change": {"furthest_move": "O by 2.54 Å", "move_over_0.5_Å": "3 O", "bonds_broken": "4 In–O", "bonds_made": "3 In–O"}, "atoms_within_3.5_Å_xyz": "H 0.00 0.00 0.00; O 0.26 0.54 0.78; O -0.86 -1.41 -0.35; In -0.52 -1.42 1.87; In -1.65 1.64 1.38; In 1.68 2.16 0.06; In 0.64 -2.34 -1.36; O -2.53 1.17 -0.51; O 2.59 0.60 -1.13; O -2.44 -0.53 1.57; Hf -2.80 -0.97 -0.67; O 0.13 2.79 -1.41; O 1.79 -2.54 0.49; O 0.48 -1.08 -3.02; In -1.59 1.77 -2.29; O -0.07 3.04 1.29", "formation_energy_eV": {"r²SCAN": 1.23, "HSE06": 0.97, "DD-PBE0": 0.68, "HISS": 0.67, "HSE06, relaxed": 0.93}}], "that_level_with_the_lower_of_H⁻_and_a_hydroxyl_beside_two_trapped_electrons_eV": {"r²SCAN": 0.71, "HSE06": 0.57, "DD-PBE0": 0.28, "HISS": 0.3, "HSE06, relaxed": 0.52}, "methods_agree_on_that_one's_sign": true, "note_on_it": "In r²SCAN it rests on a shallow trap, whose electrons the band may take in a larger cell.", "notes": ["The defect was undone at 42 minima of charge +1, and the film gained under 0.05 eV at each."], "run_times": ["rough r²SCAN relaxations of a search, in our DFT code, 147 runs (155 to 156 atoms): 65 to 1,772 s each on 4 vCPUs (AMD EPYC, AMD EPYC 9755, Intel Xeon).", "r²SCAN single points at the search's sites, with the search for lower states, in our DFT code, 4 runs (156 atoms): 111 to 131 s each on one H100.", "r²SCAN relaxation and single point, in our DFT code, 16 runs (155 to 156 atoms): 296 to 779 s each on 8 vCPUs (AMD EPYC, AMD EPYC 9755, Intel Xeon).", "single points in HSE06, DD-PBE0, HISS, with the search for lower states, in our DFT code, 26 runs (155 to 156 atoms): 42 to 99 s each on one H100.", "HSE06 relaxation and single point, in our DFT code, 15 runs (155 to 156 atoms): 22 to 37 s each on one H100.", "single points in r²SCAN, HSE06, DD-PBE0, HISS, with the search for lower states, in our DFT code (155 atoms): 122 s on one H100.", "single points in HSE06, with the search for lower states, in our DFT code (155 atoms): 38 s on one H100.", "the whole cell's rough r²SCAN force constants, by finite differences, in our DFT code, 18 runs (156 atoms): 117 to 160 s each on one H100.", "r²SCAN saddle search and single point, in our DFT code, 11 runs (156 atoms): 284 to 1,247 s each on 8 vCPUs (AMD EPYC, Intel Xeon).", "HSE06 saddle search and single point, in our DFT code, 11 runs (156 atoms): 29 to 35 s each on one H100.", "the molecule H₂ in each method, in our DFT code (2 atoms): 69 s on one H200.", "r²SCAN force constants by finite differences, in our DFT code, 13 runs (156 atoms): 230 to 1,283 s each on 8 vCPUs (AMD EPYC, AMD EPYC 9755, Intel Xeon)."]}